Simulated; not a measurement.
{"property": "core-level binding energies and their shifts (XPS)", "surface": "bare Co(0001)", "species": "What this step leaves on the surface.", "step": "Further dissociation, on bare Co(0001): first W(CO)₆ dissociates at its bond to CO; and in this step the fragment gives CO to the face", "equation": "W(CO)₅* → W(CO)₄* + CO*", "notation": "A star marks what is bound to the surface. CO is carbonyl.", "molecules": ["W(CO)₆, hexacarbonyltungsten"], "structure_from": "r²SCAN+rVV10 in our DFT code relaxed it, after a search with a learned potential. Nothing here shows that the step occurs, and the product may have lower forms.", "series": ["Core levels after a step on several surfaces: first W(CO)₆ dissociates at its bond to CO; and in this step the fragment gives CO to the face, changing the surface", "Core levels after a step on bare Co(0001): first WL₆ dissociates at its bond to L; and in this step the fragment gives L to the face, changing the ligand L", "Core levels after a step on bare Co(0001): W(CO)₆ loses one CO after another, the first as it arrives from the gas, changing the number of ligands already lost"], "slab": "The slab was cut from the bulk crystal, with 4 atomic layers. The lowest 2 are held at the bulk's places. Here its cell has 64 Co, W, 6 C and 6 O in all, on 0.84 nm², which makes 1.19 of the added species per nm².", "definition": "A binding energy is the energy that takes one electron out of that atom's core shell, with the other electrons relaxed and the nuclei held, as in the main line of an X-ray photoelectron spectrum (XPS). It counts from the Fermi level. For a shift from a gas, the clean face's work function is added. A shift is this line less the other, so that a positive one is a higher binding energy. Its initial-state part is the change in the depth of the shell's Kohn–Sham level without a hole, and its final-state part is the rest, which is negative where the hole is better screened. Satellites, multiplets and vibrations are left out.", "method": "Plane-wave PAW DFT in VASP 6.6.1, in r²SCAN, RPBE and PBEsol, all on that one structure, with a cutoff of 450 eV, real-space projectors, Gaussian smearing of 0.15 eV, a shifted 3×3 mesh, and the Coulomb kernel cut off across the vacuum. The PAW files are Co, W_sv_GW, C and O. Each energy is the difference of two self-consistent total energies, with and without the hole (ΔSCF). The hole is spherical and has no spin, and the rest of the core is frozen. The runs are spin-polarised, with a free moment. The electron goes to the Fermi level. Our own classical correction, for a charge and its mirror image with the calculated dipole, takes out the repulsion of the hole's periodic images. Charges are Bader's, from critic2, and count the hole's own. They're only a rough guide to a shift, since a hole makes its atom's basin swell, and the border between two atoms of one element moves easily. So a species' gain of Bader electrons overstates what the hole draws from the slab, most of all where its atom is bonded to the surface. A bond here is a distance within about 0.4 Å of the sum of two covalent radii.", "scale": "The calculation gives only differences, so each functional is made to match one measured line of each element, which no shift depends on: W 4f7/2 at 31.4 eV from the Fermi level in tungsten (as given by the X-Ray Data Booklet); O 1s at 539.9 eV in H2O gas (as given by Ozaki et al., 2016); C 1s at 290.84 eV in CH4 gas (as given by Wang and Chong, 2025); Co 2p3/2 at 778.06 eV from the Fermi level in CoTe₂ (as given by Shelke et al., 2025).", "known_errors": "Our lab check was on faces of metals, clean and with atoms or small molecules. r²SCAN missed 19 measured shifts of the substrate's own top atoms by 0.07 eV on average, or 20% of their mean size (RPBE by 0.06 eV and PBEsol by 0.06 eV), and by 0.1 at most, and had the right sign in 15 of the 15 of 0.2 eV or more. It missed 34 binding energies by 0.20 eV on average, or 0.05% (RPBE by 0.26 eV and PBEsol by 0.27 eV), and by 0.7 at most. In a change of those from one species or surface to another it missed by 0.29 eV, or 23% of the changes' mean size. That met our own marks. It had no case like this one, with such a species on this sort of substrate, so these values' errors may be larger. A transition metal's own line in a compound is less sure: r²SCAN missed 6 measured shifts of Ti, Cr, Fe and Co between gases by 0.45 eV on average, or 18% (HSE06 by 0.30 eV). The scale of W and Co is set in a metallic crystal, and carries over to other materials less well. On such scales r²SCAN's binding energies of gases were off from measurements by -0.1 to +0.1 eV for Sn, -1.2 to -0.3 eV for Ti, -1.1 to -0.3 eV for Cr, +0.3 to +0.4 eV for Fe and +0.2 to +0.9 eV for Co (at most 0.3%), and no other element was tested. A distance between such a line and another element's has that error too, and shifts between like compounds should be surer. On the molecules by which we chose the PAW files, r²SCAN's shifts differed on average from those of all-electron PySCF, whose whole core relaxes, by 0.07 eV for W (1%; 4 molecules; 0.03 eV in the final-state part alone), 0.03 eV for O (2%; 8 molecules; 0.05 eV in the final-state part alone), 0.05 eV for C (1%; 10 molecules; 0.03 eV in the final-state part alone) and 0.04 eV for Co (5%; 2 molecules; 0.17 eV in the final-state part alone). In tests on Al, Cu or Ru, a line moved by 0.02 eV on average and 0.07 at most with the holes twice as far apart, at the same coverage (6 holes, in PBEsol); by 0.01 eV on average and 0.02 at most with a finer k-mesh (6 holes, in PBEsol); by 0.04 eV on average and 0.14 at most with a cutoff of 600 eV and exact projectors (6 holes, in r²SCAN). At the top of a tall species the holes' distance moved one by 0.11 eV. No thicker slab of a metal was tested. No shift of a surface species from a free molecule was checked against measurements, and such a one also has the error of the face's vacuum level. The lines are for this coverage, and include the field of the species in the other cells. In three PBEsol tests outside metals, a quarter of the coverage moved a line by 0.14 to 0.37 eV, or 14 to 27% of the species' change to the vacuum level. A line also depends on its structure: bonds 0.02 Å shorter moved one molecule's Hf 4f by 0.22 eV.", "not_calculated": "The lines of 1 further sort of atom in or beside the species.", "substrate": {"about": "Its own lines are of a hole in a supercell of 36 atoms of the bulk crystal, at the slab's calculated lattice. The scales' crystals have lattices of their own, so even a pure metal's line can differ a little from the one that sets its scale.", "binding_energy_eV": {"Co 2p3/2": {"r²SCAN": 778.42, "RPBE": 778.29, "PBEsol": 778.35}}, "clean_face's_work_function_eV": {"r²SCAN": 5.01, "RPBE": 4.78, "PBEsol": 5.1}, "work_function_with_the_species_in_r²SCAN_eV": 5.84}, "lines": [{"line": "W 4f7/2", "atom": "W1", "which_is": "W in C4O4W, bonded to 4 C, and to 3 Co of the surface", "atoms_like_it_with_itself": 1, "bond_lengths_ang": {"C": [1.98, 2.01, 2.03, 2.09], "surface Co": [2.53, 2.57, 2.6]}, "height_over_the_clean_face's_outermost_heavy_atom_ang": 2.1, "binding_energy_eV": {"r²SCAN": 30.8, "RPBE": 30.82, "PBEsol": 30.79}, "in_r²SCAN": {"bader_charge_without_and_with_the_hole_e": [1.28, 0.86], "species'_gain_of_bader_electrons_with_the_hole": 1.11, "correction_for_the_hole's_images_already_included_eV": 0.0}}, {"line": "O 1s", "atom": "O2", "which_is": "O in C4O4W, bonded to C, and to Co of the surface", "atoms_like_it_with_itself": 1, "bond_lengths_ang": {"C": [1.21], "surface Co": [2.13]}, "height_over_the_clean_face's_outermost_heavy_atom_ang": 2.1, "binding_energy_eV": {"r²SCAN": 531.02, "RPBE": 531.01, "PBEsol": 531.13}, "in_r²SCAN": {"bader_charge_without_and_with_the_hole_e": [-1.15, -0.77], "species'_gain_of_bader_electrons_with_the_hole": 0.91, "correction_for_the_hole's_images_already_included_eV": 0.0}}, {"line": "C 1s", "atom": "C3", "which_is": "C in CO, bonded to O, and to 3 Co of the surface", "atoms_like_it_with_itself": 2, "bond_lengths_ang": {"O": [1.18], "surface Co": [1.85, 2.01, 2.1]}, "height_over_the_clean_face's_outermost_heavy_atom_ang": 1.5, "binding_energy_eV": {"r²SCAN": 285.33, "RPBE": 285.22, "PBEsol": 285.41}, "in_r²SCAN": {"bader_charge_without_and_with_the_hole_e": [0.65, -0.01], "species'_gain_of_bader_electrons_with_the_hole": 1.13, "moment_without_and_with_the_hole_muB": [-0.04, -0.11], "range_of_the_like_atoms'_initial-state_shifts_from_this_one_eV": [0.0, 0.06], "correction_for_the_hole's_images_already_included_eV": 0.0}}, {"line": "C 1s", "atom": "C4", "which_is": "C in C4O4W, bonded to O and W, and to 2 Co of the surface", "atoms_like_it_with_itself": 1, "bond_lengths_ang": {"O": [1.21], "W": [2.09], "surface Co": [1.95, 2.41]}, "height_over_the_clean_face's_outermost_heavy_atom_ang": 1.8, "binding_energy_eV": {"r²SCAN": 285.11, "RPBE": 285.05, "PBEsol": 285.26}, "in_r²SCAN": {"bader_charge_without_and_with_the_hole_e": [0.47, -0.24], "species'_gain_of_bader_electrons_with_the_hole": 1.08, "correction_for_the_hole's_images_already_included_eV": 0.0}}, {"line": "O 1s", "atom": "O5", "which_is": "O in CO, bonded to C", "atoms_like_it_with_itself": 2, "bond_lengths_ang": {"C": [1.18]}, "height_over_the_clean_face's_outermost_heavy_atom_ang": 2.7, "binding_energy_eV": {"r²SCAN": 530.8, "RPBE": 530.73, "PBEsol": 530.82}, "in_r²SCAN": {"bader_charge_without_and_with_the_hole_e": [-1.08, -0.72], "species'_gain_of_bader_electrons_with_the_hole": 0.97, "range_of_the_like_atoms'_initial-state_shifts_from_this_one_eV": [0.0, 0.15], "correction_for_the_hole's_images_already_included_eV": 0.0}}, {"line": "C 1s", "atom": "C6", "which_is": "C in C4O4W, bonded to O and W", "atoms_like_it_with_itself": 3, "bond_lengths_ang": {"O": [1.14], "W": [2.01]}, "height_over_the_clean_face's_outermost_heavy_atom_ang": 4.0, "binding_energy_eV": {"r²SCAN": 285.56, "RPBE": 285.36, "PBEsol": 285.55}, "in_r²SCAN": {"bader_charge_without_and_with_the_hole_e": [0.9, 0.25], "species'_gain_of_bader_electrons_with_the_hole": 0.92, "range_of_the_like_atoms'_initial-state_shifts_from_this_one_eV": [-0.04, 0.1], "correction_for_the_hole's_images_already_included_eV": -0.01}}, {"line": "O 1s", "atom": "O7", "which_is": "O in C4O4W, bonded to C", "atoms_like_it_with_itself": 3, "bond_lengths_ang": {"C": [1.14]}, "height_over_the_clean_face's_outermost_heavy_atom_ang": 5.0, "doubt": "The hole draws much of an electron from the slab, although it lies over 4 Å above the surface. That state may be weak in a spectrum, whose main line would then lie higher.", "binding_energy_eV": {"r²SCAN": 531.98, "RPBE": 531.91, "PBEsol": 531.98}, "in_r²SCAN": {"bader_charge_without_and_with_the_hole_e": [-1.11, -0.71], "species'_gain_of_bader_electrons_with_the_hole": 0.91, "range_of_the_like_atoms'_initial-state_shifts_from_this_one_eV": [-0.29, 0.09], "correction_for_the_hole's_images_already_included_eV": -0.06}}, {"line": "Co 2p3/2", "atom": "Co8", "which_is": "surface Co bonded to 9 Co, and to C and W of the species", "atoms_like_it_with_itself": 1, "bond_lengths_ang": {"Co": "2.40 to 2.53", "species C": [1.95], "species W": [2.53]}, "height_over_the_clean_face's_outermost_heavy_atom_ang": 0.0, "doubt": "The atom has a moment, so its measured line is split by the hole's spin, and this is only about the mean of those parts.", "binding_energy_eV": {"r²SCAN": 778.42, "RPBE": 778.33, "PBEsol": 778.37}, "shifts": [{"from": "the substrate's own line", "eV": {"r²SCAN": 0.0, "RPBE": 0.03, "PBEsol": 0.02}, "initial-state_part_in_r²SCAN_eV": -0.11, "final-state_part_in_r²SCAN_eV": 0.11}], "in_r²SCAN": {"bader_charge_without_and_with_the_hole_e": [-0.06, -0.12], "moment_without_and_with_the_hole_muB": [1.44, 0.27], "correction_for_the_hole's_images_already_included_eV": 0.0}}, {"line": "Co 2p3/2", "atom": "Co9", "which_is": "surface Co bonded to 9 Co, and to O and C of the species", "atoms_like_it_with_itself": 1, "bond_lengths_ang": {"Co": "2.44 to 2.50", "species O": [2.13], "species C": [2.41]}, "height_over_the_clean_face's_outermost_heavy_atom_ang": 0.1, "doubt": "The atom has a moment, so its measured line is split by the hole's spin, and this is only about the mean of those parts.", "binding_energy_eV": {"r²SCAN": 778.32, "RPBE": 778.12, "PBEsol": 778.18}, "shifts": [{"from": "the substrate's own line", "eV": {"r²SCAN": -0.1, "RPBE": -0.17, "PBEsol": -0.17}, "initial-state_part_in_r²SCAN_eV": -0.1, "final-state_part_in_r²SCAN_eV": 0.0}], "in_r²SCAN": {"bader_charge_without_and_with_the_hole_e": [0.18, 0.06], "moment_without_and_with_the_hole_muB": [1.85, 0.53], "correction_for_the_hole's_images_already_included_eV": 0.0}}, {"line": "Co 2p3/2", "atom": "Co10", "which_is": "surface Co bonded to 9 Co, and to 2 C of the species", "atoms_like_it_with_itself": 1, "bond_lengths_ang": {"Co": "2.45 to 2.60", "species C": [1.8, 1.85]}, "height_over_the_clean_face's_outermost_heavy_atom_ang": 0.3, "doubt": "The atom has a moment, so its measured line is split by the hole's spin, and this is only about the mean of those parts.", "binding_energy_eV": {"r²SCAN": 778.65, "RPBE": 778.65, "PBEsol": 778.69}, "shifts": [{"from": "the substrate's own line", "eV": {"r²SCAN": 0.24, "RPBE": 0.36, "PBEsol": 0.33}, "initial-state_part_in_r²SCAN_eV": -0.1, "final-state_part_in_r²SCAN_eV": 0.34}], "in_r²SCAN": {"bader_charge_without_and_with_the_hole_e": [0.14, 0.08], "moment_without_and_with_the_hole_muB": [0.78, 0.11], "correction_for_the_hole's_images_already_included_eV": 0.0}}, {"line": "Co 2p3/2", "atom": "Co11", "which_is": "surface Co bonded to 9 Co, and to W of the species", "atoms_like_it_with_itself": 2, "bond_lengths_ang": {"Co": "2.40 to 2.53", "species W": [2.6]}, "height_over_the_clean_face's_outermost_heavy_atom_ang": 0.0, "doubt": "The atom has a moment, so its measured line is split by the hole's spin, and this is only about the mean of those parts.", "binding_energy_eV": {"r²SCAN": 778.46, "RPBE": 778.24, "PBEsol": 778.29}, "shifts": [{"from": "the substrate's own line", "eV": {"r²SCAN": 0.04, "RPBE": -0.05, "PBEsol": -0.06}, "initial-state_part_in_r²SCAN_eV": 0.02, "final-state_part_in_r²SCAN_eV": 0.02}], "in_r²SCAN": {"bader_charge_without_and_with_the_hole_e": [-0.12, -0.2], "moment_without_and_with_the_hole_muB": [1.79, 0.45], "range_of_the_like_atoms'_initial-state_shifts_from_this_one_eV": [0.0, 0.05], "correction_for_the_hole's_images_already_included_eV": 0.0}}], "agreement_of_the_functionals": {"shifts_whose_sign_they_agree_on": 2, "shifts_whose_sign_they_disagree_on": 0, "other_shifts_within_0.1_eV_of_zero_in_one_or_more": 2, "their_mean_span": "0.08 eV, where the shifts are nearly zero"}, "clean_face's_top_atoms'_binding_energies_in_r²SCAN_eV": ["Co bonded to 9 Co, 0.0 Å deep: 778.28", "Co bonded to 12 Co, 1.9 Å deep: 778.47"], "structure": {"about": "In Å, with z along the outward normal. The atoms with lines are numbered, and the rest of the species and the slab's nearest atoms follow.", "cell_ang": [[9.853, 0.0, 0.0], [-4.927, 8.533, 0.0], [0.0, 0.0, 22.0]], "atoms": ["W1 0.00 0.00 0.00", "O2 3.11 0.82 0.02", "C3 1.23 6.42 -0.61", "C4 1.99 0.51 -0.34", "O5 1.12 6.70 0.53", "C6 0.69 0.24 1.88", "O7 1.11 0.38 2.93", "Co8 1.20 0.74 -2.11", "Co9 3.68 0.76 -2.04", "Co10 1.19 5.06 -1.86", "Co11 -1.29 0.78 -2.12", "C 1.09 3.80 -0.58", "O 1.14 3.46 0.54", "C -0.18 -1.89 0.56", "O -0.29 -2.98 0.92", "C -1.78 0.60 0.78", "O -2.73 1.00 1.28", "Co 2.43 7.18 -2.03", "Co -0.04 2.86 -2.04", "Co -0.04 7.17 -2.10", "Co 2.42 2.90 -2.13", "Co -1.27 -0.66 -4.05", "Co 2.43 1.46 -4.04", "Co -2.51 1.48 -4.08", "Co -0.04 1.48 -4.05", "Co 1.18 -0.67 -4.06", "Co -2.49 2.89 -2.15", "Co -3.72 0.78 -2.16", "Co 3.65 -0.66 -4.03", "Co 4.87 1.46 -4.05", "Co 2.41 -1.39 -2.11", "Co 4.89 2.90 -2.16", "Co 3.65 5.01 -2.16", "Co -1.28 5.02 -2.15", "Co -0.07 -1.44 -2.12", "Co 2.40 5.74 -4.03", "Co -0.03 5.73 -4.04", "Co 1.18 3.63 -4.03", "Co -1.27 3.60 -4.06", "Co -3.73 -0.67 -4.05", "Co 1.20 -3.53 -2.16"]}, "run_times": ["the ground state of a slab in VASP, in PBEsol and then RPBE and then r²SCAN (77 atoms): 6,842 s on 16 vCPUs (AMD EPYC).", "a core hole of a slab in VASP, in PBEsol and then RPBE and then r²SCAN, 11 runs (77 atoms): 6,067 to 14,314 s each on 16 vCPUs (AMD EPYC, Intel Xeon)."]}